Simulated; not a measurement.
{"formula": "RuNbO4", "space_group": "I4_1md", "property": "shifts of the vibrations at Γ with pressure", "method": {"name": "harmonic modes at Γ, from force constants by displacements in r²SCAN, in cells with 2% less and more volume, with the shape and atoms relaxed, in the same magnetic order", "program": "The DFT code, with our own scripts for the modes and their slopes", "known_error": "In our only test on a metal, Sb, the slope was nearly twice the measured one, while in 14 insulators without moments, half of 62 measured slopes, all under 10 cm⁻¹ per GPa, were met within 0.4."}, "notes": ["A Grüneisen parameter is −d ln ν/d ln V, and a slope is that times the frequency over the bulk modulus, both at zero pressure and 0 K.", "In our tests, two codes' Grüneisen parameters differed by up to 0.15 for lines above 170 cm⁻¹, and mostly by up to 0.4 for those from 90 to 150, and none under 90 was compared. For a line near 90 cm⁻¹ that pressure softens fast, they were −5.9 and −4.4.", "In our tests on 20 non-magnetic metals in r²SCAN, 1.5 times the k-points along each axis changed the highest line's Grüneisen parameter by 3% or less in 18, and by 10 and 14% in the other two.", "The k-points can move a metal's low modes far: in our tests a denser mesh raised one by half in one metal, and made a large imaginary one real in another.", "The remaining notes are on the crystal's structure and ground state.", "Without a U, r²SCAN can turn an insulating oxide or halide with moments into a metal.", "r²SCAN can give a metal moments that are too large, or that the real one lacks, and can choose the wrong order."], "caution": "Some of these results are doubtful; see the notes after them.", "structure": {"cell": {"a": 6.793, "c": 5.811}, "sites": [["Ru", "4a", 0, 0, 0], ["Nb", "4a", 0, 0, 0.4724], ["O", "8b", 0, 0.2008, 0.7389], ["O", "8b", 0, 0.2126, 0.2523]], "relaxed_in": "r²SCAN", "starting_structure": "a calculated one from the Alexandria database"}, "values": {"highest_mode_slope_cm-1_per_GPa": 5.7, "highest_mode_gruneisen_parameter": 1.78, "least_gruneisen_parameter_of_modes_from_50_cm-1": -8.3, "modes": [{"frequency_cm-1": 126, "symmetry": "B2", "allowed_in": "Raman", "gruneisen_parameter": -8.3, "slope_cm-1_per_GPa": -4.2, "kinetic_energy_and_motion": "O 100%"}, {"frequency_cm-1": 128, "symmetry": "E", "allowed_in": "Raman and infrared", "gruneisen_parameter": 7.6, "slope_cm-1_per_GPa": 3.9, "kinetic_energy_and_motion": "Nb 50%, Ru 32%, O 19%"}, {"frequency_cm-1": 179, "symmetry": "B1", "allowed_in": "Raman", "gruneisen_parameter": 0.42, "slope_cm-1_per_GPa": 0.3, "kinetic_energy_and_motion": "Nb 64%, Ru 30%"}, {"frequency_cm-1": 190, "symmetry": "E", "allowed_in": "Raman and infrared", "gruneisen_parameter": 1.26, "slope_cm-1_per_GPa": 0.9, "kinetic_energy_and_motion": "Nb 48%, O 32%, Ru 19%"}, {"frequency_cm-1": 226, "symmetry": "B1", "allowed_in": "Raman", "gruneisen_parameter": 1.23, "slope_cm-1_per_GPa": 1.1, "kinetic_energy_and_motion": "Ru 60%, Nb 29%"}, {"frequency_cm-1": 253, "symmetry": "E", "allowed_in": "Raman and infrared", "gruneisen_parameter": 0.55, "slope_cm-1_per_GPa": 0.6, "kinetic_energy_and_motion": "O 63%, Ru 26%"}, {"frequency_cm-1": 271, "symmetry": "A1", "allowed_in": "Raman and infrared", "gruneisen_parameter": 0.97, "slope_cm-1_per_GPa": 1.1, "kinetic_energy_and_motion": "Nb 51%, Ru 41%"}, {"frequency_cm-1": 296, "symmetry": "A2", "allowed_in": "neither Raman nor infrared", "gruneisen_parameter": -0.43, "slope_cm-1_per_GPa": -0.5, "kinetic_energy_and_motion": "O 100%"}, {"frequency_cm-1": 299, "symmetry": "B2", "allowed_in": "Raman", "gruneisen_parameter": -0.24, "slope_cm-1_per_GPa": -0.3, "kinetic_energy_and_motion": "O 100%"}, {"frequency_cm-1": 320, "symmetry": "E", "allowed_in": "Raman and infrared", "gruneisen_parameter": 0.96, "slope_cm-1_per_GPa": 1.2, "kinetic_energy_and_motion": "O 38%, Ru 38%, Nb 24%"}, {"frequency_cm-1": 336, "symmetry": "E", "allowed_in": "Raman and infrared", "gruneisen_parameter": 0.92, "slope_cm-1_per_GPa": 1.2, "kinetic_energy_and_motion": "O 46%, Ru 31%, Nb 24%"}, {"frequency_cm-1": 351, "symmetry": "A1", "allowed_in": "Raman and infrared", "gruneisen_parameter": 1.51, "slope_cm-1_per_GPa": 2.1, "kinetic_energy_and_motion": "O 89%; stretches Nb–O"}, {"frequency_cm-1": 405, "symmetry": "A2", "allowed_in": "neither Raman nor infrared", "gruneisen_parameter": 0.3, "slope_cm-1_per_GPa": 0.5, "kinetic_energy_and_motion": "O 100%"}, {"frequency_cm-1": 463, "symmetry": "E", "allowed_in": "Raman and infrared", "gruneisen_parameter": 1.49, "slope_cm-1_per_GPa": 2.8, "kinetic_energy_and_motion": "O 96%; stretches Nb–O"}, {"frequency_cm-1": 477, "symmetry": "B1", "allowed_in": "Raman", "gruneisen_parameter": 1.91, "slope_cm-1_per_GPa": 3.6, "kinetic_energy_and_motion": "O 92%; stretches Ru–O"}, {"frequency_cm-1": 484, "symmetry": "E", "allowed_in": "Raman and infrared", "gruneisen_parameter": 1.68, "slope_cm-1_per_GPa": 3.2, "kinetic_energy_and_motion": "O 97%; stretches Ru–O"}, {"frequency_cm-1": 494, "symmetry": "E", "allowed_in": "Raman and infrared", "gruneisen_parameter": 2.68, "slope_cm-1_per_GPa": 5.3, "kinetic_energy_and_motion": "O 94%; stretches Nb–O and Ru–O"}, {"frequency_cm-1": 519, "symmetry": "A1", "allowed_in": "Raman and infrared", "gruneisen_parameter": 2.02, "slope_cm-1_per_GPa": 4.2, "kinetic_energy_and_motion": "O 82%, Ru 17%; stretches Ru–O"}, {"frequency_cm-1": 548, "symmetry": "B1", "allowed_in": "Raman", "gruneisen_parameter": 1.44, "slope_cm-1_per_GPa": 3.2, "kinetic_energy_and_motion": "O 97%; stretches Ru–O"}, {"frequency_cm-1": 589, "symmetry": "A1", "allowed_in": "Raman and infrared", "gruneisen_parameter": 2.14, "slope_cm-1_per_GPa": 5.0, "kinetic_energy_and_motion": "O 99%; stretches Ru–O"}, {"frequency_cm-1": 661, "symmetry": "B1", "allowed_in": "Raman", "gruneisen_parameter": 1.97, "slope_cm-1_per_GPa": 5.2, "kinetic_energy_and_motion": "O 96%; stretches Nb–O"}, {"frequency_cm-1": 713, "symmetry": "E", "allowed_in": "Raman and infrared", "gruneisen_parameter": 2.1, "slope_cm-1_per_GPa": 6.0, "kinetic_energy_and_motion": "O 91%; stretches Ru–O and Nb–O"}, {"frequency_cm-1": 773, "symmetry": "B1", "allowed_in": "Raman", "gruneisen_parameter": 1.54, "slope_cm-1_per_GPa": 4.7, "kinetic_energy_and_motion": "O 99%; stretches Nb–O and Ru–O"}, {"frequency_cm-1": 798, "symmetry": "A1", "allowed_in": "Raman and infrared", "gruneisen_parameter": 1.78, "slope_cm-1_per_GPa": 5.7, "kinetic_energy_and_motion": "O 97%; stretches Ru–O and Nb–O"}], "bulk_modulus_GPa": 251, "percent_change_of_axes_for_1_percent_of_volume": {"a": 0.28, "c": 0.43}}, "ground_state": {"method": "r²SCAN", "program": "dft", "energy_above_hull_meV_per_atom": 18, "magnetic_order": "ferromagnetic"}, "notes_on_the_results": {"notes": ["If it's really a metal, free electrons largely hide the infrared lines.", "A separate calculation of its harmonic spectrum, by frozen waves, found no imaginary mode at its own wavevectors.", "The remaining notes are on the crystal's structure and ground state.", "The ground state leaves out spin–orbit coupling, which is strong on Ru, and can change or remove the moments, and with them the order and any gap."]}, "run_times": {"this_property": ["r²SCAN relaxation in a fixed cell, 5 runs (12 atoms, 9×9×9 k-mesh, spin-polarised): from 14 s (2 steps) to 39 s (5 steps) on 16 vCPUs (AMD EPYC), summing to 2.2 min.", "r²SCAN finite-difference Γ-point phonons with their ground state, 3 runs (12 atoms, 9×9×9 k-mesh, spin-polarised): 8.2 to 11 min each on 16 vCPUs (AMD EPYC), summing to 28 min.", "Together these used 8.1 vCPU-hours."]}}